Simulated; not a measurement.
{"formula": "Zr3TaS8", "space_group": "R-3m", "property": "relaxed structure and formation energy", "method": {"name": "r²SCAN+rVV10", "program": "dft", "known_error": "On layered crystals in our tests, it missed measured formation enthalpies by 0.08 eV per atom and volumes by 1.9% on average. Its competing phases and elements may have used one too. Put on one zero, their energies agreed within 0.13 meV per atom in nine of ten, but about one magnetic run in fifty ended in another state."}, "notes": ["The values with spin–orbit coupling rest on a further run, with no atom moved. All the others leave it out.", "The hull is built from a list of measured and predicted phases of these elements, in the same method. Most of those were relaxed by a learned potential and then loosely by DFT, which in a few left the potential's cell as it was.", "In our tests the cohesive energies of 22 transition metals missed by 0.4 eV per atom on average, and a compound carries its elements' errors in proportion.", "The states at the Fermi level are averaged over about 0.1 eV.", "A label such as S1 counts that element's sites, in the structure's order.", "The formation energy is relative to ω-Zr (lower in r²SCAN+rVV10 than its usual form), bcc Ta and orthorhombic S₈."], "values": {"formation_energy_eV_per_atom": -1.612, "energy_above_hull_meV_per_atom": 38, "cohesive_energy_eV_per_atom": 5.85, "band_gap_eV": 0.0, "states_at_fermi_level_per_eV_per_atom": 0.33, "unenhanced_sommerfeld_coefficient_mJ_per_K2_per_mol_of_atoms": 0.77, "density_g_per_cm3": 4.42, "volume_Å3_per_atom": 22.24, "magnetic_order": "none", "formation_energy_with_spin_orbit_eV_per_atom": -1.611, "band_gap_with_spin_orbit_eV": 0.0, "states_at_fermi_level_with_spin_orbit_per_eV_per_atom": 0.33, "dimensions_of_bonding": 2, "is_polar": false, "nearest_neighbours_Å": {"Ta–S": 2.47, "Zr–S": 2.55}, "neighbours": {"Zr": "6 S (2 at 2.55 and 4 at 2.57 Å) [ZrS₆ octahedron]", "Ta": "6 S at 2.47 Å [TaS₆ octahedron]", "S1": "3 Zr at 2.55 Å", "S2": "1 Ta at 2.47 Å and 2 Zr at 2.57 Å"}, "shortest_distances_of_other_pairs_Å": {"Zr–Zr": 3.59, "Zr–Ta": 3.59}, "lowest_mixture_of_other_formulas": [{"formula": "ZrS2", "space_group": "P-3m1", "share_of_atoms": 0.75, "formation_energy_eV_per_atom": -1.796, "structure_is_from": "the Materials Project"}, {"formula": "TaS2", "space_group": "P6_3/mmc", "share_of_atoms": 0.25, "formation_energy_eV_per_atom": -1.209, "structure_is_from": "the Materials Project"}], "energy_above_that_mixture_meV_per_atom": 38}, "structure": {"cell": {"a": 7.186, "c": 17.905}, "sites": [["Zr", "9d", 0.5, 0, 0.5], ["Ta", "3b", 0, 0, 0.5], ["S", "6c", 0, 0, 0.2494], ["S", "18h", 0.1604, 0.8396, 0.5816]], "relaxed_in": "r²SCAN+rVV10", "before_relaxation": {"source": "a calculated one from the Alexandria database", "space_group": "C2/m", "cell": {"a": 12.48, "b": 7.199, "c": 8.008, "beta": 122.46}, "sites": [["Zr", "2a", 0, 0, 0], ["Zr", "4e", 0.25, 0.25, 0], ["Ta", "2b", 0, 0.5, 0], ["S", "4i", 0.2433, 0, 0.2229], ["S", "4i", 0.2644, 0, 0.7808], ["S", "8j", 0.0049, 0.2595, 0.7808]]}}, "notes_on_the_results": {"notes": ["DFT reaches this structure both by itself and after a learned potential has taken the relaxation's first steps. No distortion of lower symmetry was looked for, except any that an order of spins or orbitals brings, so the crystal may be unstable against one.", "The crystal's relaxation began in space group C2/m with 12 atoms in the primitive cell, and ended within 0.03 Å of the higher symmetry of space group R-3m.", "Through its 6 S, Zr shares edges with 4 Zr and 2 Ta. Through its 6 S, Ta shares edges with 6 Zr.", "The strongest bonds, judged by their lengths, form layers, and the shortest contact between those is S–S at 3.62 Å.", "No other structure of this formula was found to lie lower.", "No lower state came from starting with parallel or opposed spins. The first, coarse run had moments, which died in the relaxation.", "Its Fermi level lies about 0.5 eV above a gap of about 0.7 eV, with 1 electron between them for every 12 atoms."]}, "run_times": {"relaxation_and_ground_state": ["The learned potential PET-MAD, first guess at the structure, which DFT may not use (12 atoms): 12 s on 4 vCPUs (AMD EPYC).", "r²SCAN+rVV10 single point, 2 runs (12 atoms, 36 k-points, spin-polarised): 16 s each on 4 vCPUs (AMD EPYC).", "r²SCAN+rVV10 single point, 8 runs (light settings): from 5 s (12 atoms, 5×5×5 k-mesh) to 20 s (24 atoms, 64 k-points, spin-polarised) on 16 vCPUs (AMD EPYC), summing to 1.7 min.", "r²SCAN+rVV10 relaxation, 6 runs (12 atoms): from 11 s (60 k-points, 5 steps) to 24 s (5×5×5 k-mesh, spin-polarised, 7 steps) on 16 vCPUs (AMD EPYC), summing to 1.8 min.", "r²SCAN+rVV10 single point with band energies (12 atoms, 192 k-points, bands at 239 k-points): 21 s on 16 vCPUs (AMD EPYC).", "r²SCAN+rVV10 single point with density of states (12 atoms, 4×4×4 k-mesh, 8×8×8 k-mesh for the density of states): 11 s on 16 vCPUs (AMD EPYC).", "r²SCAN+rVV10+SOC single point with density of states (12 atoms, 4×4×4 k-mesh, 8×8×8 k-mesh for the density of states): 33 s on 16 vCPUs (AMD EPYC).", "Together these used 75 vCPU-minutes."]}}